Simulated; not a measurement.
{"formula": "LaCu2Sn2", "space_group": "I4/mmm", "property": "Bader charges", "method": {"name": "r²SCAN, with Bader's analysis of the density", "program": "our DFT code", "known_error": "In our tests on over 100 crystals, our DFT code's and VASP's mean charges of an element differed by 0.01 e in the median, and by about 0.3 e at most, in perchlorates, where our DFT code's match a calculation with all the electrons."}, "notes": ["A Bader charge is not an oxidation state: in a salt it's usually smaller, and in an alloy it also counts how the atoms share the space.", "Our own script averages the atoms' charges, and gives any maximum of the density on a bond between two like atoms of a non-metal or metalloid to those atoms.", "Electrons between the atoms, as in an electride, count as an atom's unless the density has a maximum there.", "The values leave out spin–orbit coupling."], "caution": "The crystal's structure or ground state is in some doubt; see the notes after the results.", "structure": {"cell": {"a": 4.462, "c": 10.919}, "sites": [["La", "2a", 0, 0, 0], ["Cu", "4d", 0, 0.5, 0.25], ["Sn", "4e", 0, 0, 0.3698]], "relaxed_in": "r²SCAN", "starting_structure": "a guess, made by putting other elements into another crystal's structure, and relaxing or resizing it with learned potentials"}, "values": {"mean_charges_e": {"La": 1.5, "Cu": -0.31, "Sn": -0.44}, "mean_basin_volumes_Å3": {"La": 23.9, "Cu": 16.7, "Sn": 25.6}}, "ground_state": {"method": "r²SCAN", "program": "our DFT code", "energy_above_hull_meV_per_atom": 19, "magnetic_order": "none"}, "notes_on_the_results": {"notes": ["The remaining notes are on the crystal's structure and ground state.", "The crystal lies 19 meV per atom above another structure of this formula, a measured one (COD 1524265) in space group P4/nmm."]}, "run_times": {"this_property": ["Our DFT code, r²SCAN single point with Bader charges (5 atoms, 864 k-points): 20 s on 4 vCPUs (Intel Xeon)."]}}